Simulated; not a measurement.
{"property": "hyperfine couplings of a paramagnetic defect, as ESR and ENDOR would see them", "host": "3C-SiC", "formula": "SiC", "defect": "B on a site of C next to N on a site of C", "symbol": "B_C–N_C", "charge": 1, "spin_S": "1/2", "method": "Every coupling is calculated by DFT, and not measured, in the plane-wave PAW program VASP 6.6.1 (a patched build), with the tensors as in Szász, Hornos, Marsman and Gali (Phys. Rev. B 88, 075202). Each is under its method's name: the screened hybrid HSE06; DD-PBE0, an unscreened hybrid with a share of 1/ε∞ = 0.153 of exact exchange (with ε∞ from r²SCAN in our DFT code); the meta-GGA r²SCAN; or the GGA PBEsol. With less exact exchange a trapped carrier tends to spread further. The cell has 216 sites, on r²SCAN's lattice from our DFT code, with the Γ point alone, a cutoff of 400 eV and the PAW files B, C, N and Si_GW. The starting structure and the spin came from an earlier search over sites, shapes and spins, in r²SCAN and HSE06 in our DFT code. HSE06 relaxed it at that spin, aiming at forces under 0.05 eV/Å. Each method was then made self-consistent at that one structure and spin, from HSE06's orbitals. The contact term includes VASP's perturbative term for the core's polarisation at B, C and N, which VASP finds with a GGA's potential in every method. It leaves out the frozen core's polarisation at Si. The calculation is scalar-relativistic, with no spin–orbit coupling, and so has no g shift and no orbital term. It has no vibrations either. Nuclear spins, moments and abundances are from EasySpin's table, after Stone (IAEA INDC(NDS)-0658 and 0650).", "lab_check": "For nuclei other than transition-metal guests' own, the method passed its check against 73 measured couplings of 45 centres: HSE06's median error in a coupling's size was 7%, with 65 within 30%. DD-PBE0's was 7%, r²SCAN's 10% and PBEsol's 19%. HSE06's median error in 16 measured quadrupole couplings' sizes was 8%, and 58 of 71 centres had the point group of their source's model. Signs weren't checked, and many of the measured values were read from abstracts or from others' tables. Another 8 measured centres have no finished calculation.", "known_error": "In tests in HSE06 on a few centres, the largest coupling of the atom with the most spin changed by up to 7% in a cell twice as large (5 centres, in SiC, AlN, Si₃N₄ and HfO₂), by up to 3% with a higher cutoff and finer grids (9 centres), and by under 1% when relaxed further (10). In the first two of those tests, weaker couplings changed by up to 11% and 6%. All of those were at the Γ point. For five more centres in smaller cells of InGaZnO₄, In₂O₃ and ZnO, three of them at a mean-value point, the higher cutoff and finer grids changed none by over 4%. In narrower gaps the spin reaches further, and the errors are larger: for Se⁺ in Si, in PBEsol, 512 sites on a mesh changed the nearest Si's coupling by about 20%, and a weaker one by over a factor of two. Each PAW file was tested on a few small radicals or free ions, against all-electron X2C in PySCF in the same functional, with the coupling's operator by our own code. Each isotope below has VASP's error in a for the worst test with s-like spin, and for the worst with pure p or d spin, whose a comes from polarisation alone, where there was such a test. Those errors are percentages of the all-electron HSE06 value, and a positive one lies on the side away from zero. With p or d spin, much of r²SCAN's and PBEsol's difference from HSE06 in a is this error in the core's treatment, so b and the atoms' spins compare the functionals more fairly. The field gradients weren't tested in that way. Quadrupole couplings of B, Zn, Ga, Ge and In may be somewhat off. Searching 61 defects again, with three times the random moves, found a lower state at 7 of their 183 stable charges (4%).", "definitions": "Couplings are for H = S·A·I, with the state's whole spin S, and include the sign of the isotope's magnetic moment. The isotropic part a is the contact term. The axial part b is half of the dipolar principal value of largest size, so an axial tensor has a + 2b along its axis and a − b across it. At g = 2, 28.0 MHz splits a line by 1 mT. Vzz is the electric field gradient's principal value of largest size, and η is |Vxx − Vyy|/|Vzz|. In the methods other than HSE06, b and Vzz are from the principal values whose axes lie nearest to HSE06's. An atom's spin is the net spin, in electrons, of all the space that is nearer to it than to any other atom, so a vacancy's is shared among its neighbours. The parts by angular momentum are those within its PAW sphere, which misses much of a diffuse orbital and can take in some of a neighbour's. Places are in Å from the defect's middle. They and the axes are in the Cartesian frame of the primitive cell below. A small v is a vacancy.", "notes": ["No mesh was run in this host to show the one k-point's error. In most centres in 4H-SiC a mesh moves some shell's coupling by over a tenth in PBEsol, so some here are probably as rough."], "structure_in_HSE06": {"in_words": "One N lies on a 4-fold site of C, with 4 Si at 1.88 to 1.92 Å. One B lies on a 4-fold site of C, with 4 Si at 1.91 to 1.98 Å. Those two atoms are 3.11 Å apart.", "atoms_as_element_x_y_z_spin": ["N -0.02 1.10 -1.10 0.00", "B 0.02 -1.10 1.10 0.32", "Si 1.08 2.18 -2.18 0.00", "Si -1.12 -0.03 -2.17 0.00", "Si -1.12 2.17 0.03 0.00", "Si 1.12 0.00 0.00 0.00", "Si 1.11 -2.23 2.23 0.00", "Si -1.19 -2.22 0.01 0.08", "Si -1.19 -0.01 2.22 0.08"]}, "spin_on_all_atoms_by_element": {"HSE06": {"B": 0.32, "C": 0.47, "N": 0.0, "Si": 0.2}, "DD-PBE0": {"B": 0.3, "C": 0.5, "N": 0.0, "Si": 0.2}, "r²SCAN": {"B": 0.28, "C": 0.54, "N": 0.0, "Si": 0.17}, "PBEsol": {"B": 0.23, "C": 0.58, "N": 0.0, "Si": 0.2}}, "isotopes": {"¹¹B": {"I": "3/2", "γ/2π_MHz/T": 13.663, "Q_barn": 0.04059, "natural_abundance_percent": 80.1, "tests_on_radicals": {"with s-like spin": {"all_electron_a_in_HSE06_MHz": 375, "VASP's_error_percent": {"HSE06": 1, "r²SCAN": 2, "PBEsol": 4}}, "with pure p spin": {"all_electron_a_in_HSE06_MHz": -22.0, "VASP's_error_percent": {"HSE06": 99, "r²SCAN": -81, "PBEsol": 5}}, "VASP's_error_in_b_in_HSE06_percent": 2}}, "¹⁴N": {"I": "1", "γ/2π_MHz/T": 3.078, "Q_barn": 0.02044, "natural_abundance_percent": 99.632, "tests_on_radicals": {"with s-like spin": {"all_electron_a_in_HSE06_MHz": 127, "VASP's_error_percent": {"HSE06": 2, "r²SCAN": 13, "PBEsol": 5}}, "with pure p spin": {"all_electron_a_in_HSE06_MHz": 26.2, "VASP's_error_percent": {"HSE06": 6, "r²SCAN": 67, "PBEsol": 22}}, "VASP's_error_in_b_in_HSE06_percent": 3}}, "²⁹Si": {"I": "1/2", "γ/2π_MHz/T": -8.465, "natural_abundance_percent": 4.6832, "tests_on_radicals": {"with s-like spin": {"all_electron_a_in_HSE06_MHz": -416, "VASP's_error_percent": {"HSE06": 1, "r²SCAN": -5, "PBEsol": 2}}, "with pure p spin": {"all_electron_a_in_HSE06_MHz": -145, "VASP's_error_percent": {"HSE06": 3, "r²SCAN": -15, "PBEsol": 8}}, "VASP's_error_in_b_in_HSE06_percent": -1}}, "¹³C": {"I": "1/2", "γ/2π_MHz/T": 10.708, "natural_abundance_percent": 1.07, "tests_on_radicals": {"with s-like spin": {"all_electron_a_in_HSE06_MHz": 288, "VASP's_error_percent": {"HSE06": 1, "r²SCAN": 9, "PBEsol": 5}}, "with pure p spin": {"all_electron_a_in_HSE06_MHz": 83.2, "VASP's_error_percent": {"HSE06": 5, "r²SCAN": 40, "PBEsol": 19}}, "VASP's_error_in_b_in_HSE06_percent": 3}}}, "about_the_shells": "No symmetry was imposed on the runs. The approximate point group has those of the crystal's operations that keep the nearby atoms within 0.07 Å (0.2 Å in a flexible network, if its bonds match), and the main spins and their couplings within 15%, in HSE06 or on a mesh if one was run. Spins and tensors are averaged over it, since the supercell and its k-point often have less symmetry than the defect. Where they split like nuclei by more than that, the group found is too low. A shell is the nuclei of one element that lie about as far from the defect's middle and whose principal values match within about 5% of the largest, by symmetry or by chance. Its values are their mean, and its place, neighbours and axis are those of one of them. Only the defect's own atoms, those with the most spin and the most strongly coupled are given, and none that lies nearly as close to the defect's image in the next cell. The values are for one frozen structure, whose spin can be gathered on fewer atoms than ESR finds. A real centre that hops or tunnels between like distortions shows their average, and one on another of the host's sites may differ.", "approximate_point_group": "Cs", "shells": [{"nucleus": "¹¹B", "count": 1, "role": "the defect's own and the one with the most spin in HSE06", "place_Å": "0.02 -1.10 1.10", "neighbours": "4 Si at 1.91 to 1.98 Å", "spin_on_each_atom": {"HSE06": 0.323, "DD-PBE0": 0.297, "r²SCAN": 0.285, "PBEsol": 0.229}, "spin_in_its_sphere_in_HSE06": {"s": 0.009, "p": 0.187}, "isotropic_a_MHz": {"DD-PBE0": 7.08, "r²SCAN": 27.8}, "core's_part_of_a_in_HSE06_MHz": -30.0, "axial_b_MHz": {"HSE06": 23.1, "DD-PBE0": 21.3, "r²SCAN": 20.8, "PBEsol": 16.0}, "principal_values_in_HSE06_MHz": [53.6, -16.2, -15.5], "axis_of_b_in_HSE06": "0.00 0.71 0.71", "quadrupole_coupling_eQVzz/h_MHz": {"HSE06": 1.98, "DD-PBE0": 1.82, "r²SCAN": 1.68, "PBEsol": 1.37}, "η_in_HSE06": 0.06}, {"nucleus": "¹⁴N", "count": 1, "role": "the defect's own", "place_Å": "-0.02 1.10 -1.10", "from_the_nearest_atom_with_the_most_spin_Å": 3.11, "neighbours": "4 Si at 1.88 to 1.92 Å", "spin_on_each_atom": {"HSE06": -0.002, "DD-PBE0": -0.001, "r²SCAN": -0.001, "PBEsol": -0.001}, "spin_in_its_sphere_in_HSE06": {"p": -0.001}, "isotropic_a_MHz": {"DD-PBE0": -0.51, "r²SCAN": -0.5}, "core's_part_of_a_in_HSE06_MHz": 0.06, "axial_b_MHz": {"HSE06": 0.06, "DD-PBE0": 0.05, "r²SCAN": 0.04, "PBEsol": 0.03}, "principal_values_in_HSE06_MHz": [-0.66, -0.59, -0.46], "axis_of_b_in_HSE06": "0.25 0.69 -0.69", "quadrupole_coupling_eQVzz/h_MHz": {"HSE06": -0.34, "DD-PBE0": -0.35, "r²SCAN": -0.35, "PBEsol": -0.35}, "η_in_HSE06": 0.27}, {"nucleus": "²⁹Si", "count": 2, "place_Å": "-1.19 -0.01 2.22", "from_the_nearest_atom_with_the_most_spin_Å": 1.98, "neighbours": "3 C at 1.87 to 1.90 Å and 1 B at 1.98 Å", "spin_on_each_atom": {"HSE06": 0.08, "DD-PBE0": 0.073, "r²SCAN": 0.065, "PBEsol": 0.058}, "spin_in_its_sphere_in_HSE06": {"s": 0.003, "p": 0.046, "d": 0.013}, "isotropic_a_MHz": {"DD-PBE0": -16.9, "r²SCAN": -16.5}, "axial_b_MHz": {"HSE06": -17.5, "DD-PBE0": -15.8, "r²SCAN": -14.3, "PBEsol": -11.7}, "principal_values_in_HSE06_MHz": [-53.9, -2.4, -0.51], "axis_of_b_in_HSE06": "-0.54 0.59 0.60"}, {"nucleus": "¹³C", "count": 2, "place_Å": "-0.02 1.06 3.28", "from_the_nearest_atom_with_the_most_spin_Å": 3.07, "neighbours": "4 Si at 1.89 to 1.90 Å", "spin_on_each_atom": {"HSE06": 0.084, "DD-PBE0": 0.081, "r²SCAN": 0.08, "PBEsol": 0.071}, "spin_in_its_sphere_in_HSE06": {"s": 0.004, "p": 0.049}, "isotropic_a_MHz": {"r²SCAN": 21.4}, "core's_part_of_a_in_HSE06_MHz": -9.96, "axial_b_MHz": {"HSE06": 9.05, "DD-PBE0": 8.77, "r²SCAN": 8.76, "PBEsol": 7.47}, "principal_values_in_HSE06_MHz": [35.8, 8.73, 8.65], "axis_of_b_in_HSE06": "0.09 0.70 0.71"}, {"nucleus": "²⁹Si", "count": 1, "place_Å": "1.12 0.00 0.00", "from_the_nearest_atom_with_the_most_spin_Å": 1.91, "neighbours": "2 C at 1.87 Å, 1 B at 1.91 Å and 1 N at 1.92 Å", "spin_on_each_atom": {"HSE06": 0.001, "DD-PBE0": 0.002, "r²SCAN": 0.0, "PBEsol": 0.004}, "spin_in_its_sphere_in_HSE06": {"s": -0.003, "p": -0.006, "d": 0.006}, "isotropic_a_MHz": {"DD-PBE0": 21.8, "r²SCAN": 23.8}, "axial_b_MHz": {"HSE06": 0.41, "DD-PBE0": 0.36, "r²SCAN": 0.55, "PBEsol": 0.26}, "principal_values_in_HSE06_MHz": [25.5, 24.5, 24.1], "axis_of_b_in_HSE06": "0.76 0.46 -0.46"}, {"nucleus": "²⁹Si", "count": 1, "place_Å": "1.11 -2.23 2.23", "from_the_nearest_atom_with_the_most_spin_Å": 1.94, "neighbours": "3 C at 1.89 Å and 1 B at 1.94 Å", "spin_on_each_atom": {"HSE06": 0.001, "DD-PBE0": 0.002, "r²SCAN": -0.001, "PBEsol": 0.005}, "spin_in_its_sphere_in_HSE06": {"s": -0.002, "p": -0.006, "d": 0.006}, "isotropic_a_MHz": {"DD-PBE0": 18.3, "r²SCAN": 19.9}, "axial_b_MHz": {"HSE06": 0.49, "DD-PBE0": 0.46, "r²SCAN": 0.64, "PBEsol": 0.43}, "principal_values_in_HSE06_MHz": [21.7, 20.3, 20.1], "axis_of_b_in_HSE06": "0.52 -0.60 0.60"}, {"nucleus": "²⁹Si", "count": 2, "place_Å": "-1.12 2.15 4.38", "from_the_nearest_atom_with_the_most_spin_Å": 4.76, "neighbours": "4 C at 1.88 to 1.90 Å", "spin_on_each_atom": {"HSE06": 0.012, "DD-PBE0": 0.012, "r²SCAN": 0.011, "PBEsol": 0.011}, "spin_in_its_sphere_in_HSE06": {"p": 0.007, "d": 0.003}, "isotropic_a_MHz": {"DD-PBE0": -1.41, "r²SCAN": -1.8}, "axial_b_MHz": {"HSE06": -2.88, "DD-PBE0": -2.79, "r²SCAN": -2.65, "PBEsol": -2.37}, "principal_values_in_HSE06_MHz": [-7.4, 1.47, 1.0], "axis_of_b_in_HSE06": "-0.55 0.59 0.59"}, {"nucleus": "¹³C", "count": 2, "place_Å": "2.18 -1.11 3.31", "from_the_nearest_atom_with_the_most_spin_Å": 3.1, "neighbours": "4 Si at 1.87 to 1.89 Å", "spin_on_each_atom": {"HSE06": 0.021, "DD-PBE0": 0.022, "r²SCAN": 0.023, "PBEsol": 0.023}, "spin_in_its_sphere_in_HSE06": {"s": 0.001, "p": 0.013}, "isotropic_a_MHz": {"DD-PBE0": 2.1, "r²SCAN": 3.96}, "core's_part_of_a_in_HSE06_MHz": -2.65, "axial_b_MHz": {"HSE06": 2.41, "DD-PBE0": 2.51, "r²SCAN": 2.6, "PBEsol": 2.54}, "principal_values_in_HSE06_MHz": [0.24, -0.16], "axis_of_b_in_HSE06": "0.51 0.55 0.66"}], "agreement_between_methods": {"about": "Each is against HSE06. The overlap is 1 − Σ|s − s′|/Σ(|s| + |s′|) over all atoms, and is 1 where their spins are the same. The counts and the mean are over the shells above that have a principal value of 5 MHz or more in HSE06, and the mean is of the changes' sizes, in the principal value whose axis lies nearest to that of HSE06's largest.", "DD-PBE0": {"overlap_of_the_atoms'_spins": 0.96, "shells_with_the_same_sign_of_a": "7 of 7", "same_strongest_shell": false, "mean_change_in_the_largest_principal_value_percent": 8}, "r²SCAN": {"overlap_of_the_atoms'_spins": 0.92, "shells_with_the_same_sign_of_a": "7 of 7", "same_strongest_shell": false, "mean_change_in_the_largest_principal_value_percent": 13}, "PBEsol": {"overlap_of_the_atoms'_spins": 0.84, "shells_with_the_same_sign_of_a": "7 of 7", "same_strongest_shell": true, "mean_change_in_the_largest_principal_value_percent": 25}}, "host_crystal": {"space_group": "F-43m", "primitive_cell_Å": ["2.1783 -2.1783 0.0000", "-2.1783 0.0000 -2.1783", "2.1783 2.1783 0.0000"], "supercell_matrix": [[-3, 0, 3], [-3, 0, -3], [-3, -6, -3]], "nearest_image_Å": 13.1}, "run_times": ["a rough start in PBEsol or PBEsol+U, an HSE06 relaxation, and the couplings in HSE06 and then in the three other methods, in VASP (216 atoms): 3,819 s on 16 vCPUs (AMD EPYC)."]}